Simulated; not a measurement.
{"formula": "BiIn2CrS6", "space_group": "P2_1/m", "property": "relaxed structure and formation energy", "method": {"name": "r²SCAN+rVV10", "program": "dft", "known_error": "On layered crystals in our tests, it missed measured formation enthalpies by 0.08 eV per atom and volumes by 1.9% on average. Its competing phases and elements may have used any of our builds. Put on one zero, their energies agreed within 0.13 meV per atom in nine of ten, but about one magnetic run in fifty ended in another state."}, "notes": ["DFT took every step of the relaxation. No distortion of lower symmetry was looked for, except any that an order of spins or orbitals brings, so the crystal may be unstable against one.", "The values with spin–orbit coupling rest on a further run, with no atom moved and the spins started along c. All the others leave it out. In our tests on four compounds of Pb, formation energies lay 0.12 eV per atom below measured enthalpies on average without the coupling, and 0.03 below with it.", "The hull is built from a list of measured and predicted phases of these elements, in the same method. Most of those were relaxed by a learned potential and then loosely by DFT, which in a few left the potential's cell as it was.", "In our tests the cohesive energies of 22 transition metals missed by 0.4 eV per atom on average, and a compound carries its elements' errors in proportion.", "Without spin–orbit coupling, which lowers free atoms of Tl, Pb, Bi and Po, the cohesive energy is too high.", "The states at the Fermi level are averaged over about 0.1 eV.", "A label such as In1 counts that element's sites, in the structure's order.", "Our list of phases has no other structure of this formula, so none was compared.", "Without a U, r²SCAN+rVV10 can turn an insulating sulfide or selenide with moments into a metal, as r²SCAN did GaV₄S₈ in our tests, though most such metals had no gap in HSE06 either.", "r²SCAN+rVV10 can give a metal moments that are too large, or that the real one lacks, and can choose the wrong order."], "caution": "Some of these results are doubtful; see the notes after them.", "values": {"formation_energy_eV_per_atom": -0.642, "energy_above_hull_meV_per_atom": 128, "cohesive_energy_eV_per_atom": 3.65, "band_gap_eV": 0.0, "states_at_fermi_level_per_eV_per_atom": 0.09, "unenhanced_sommerfeld_coefficient_mJ_per_K2_per_mol_of_atoms": 0.22, "density_g_per_cm3": 4.85, "volume_Å3_per_atom": 23.38, "magnetic_order": "antiferromagnetic", "kind_of_order_is_decided_in_this_method": false, "net_moment_μB_per_formula_unit": 0.0, "formation_energy_with_spin_orbit_eV_per_atom": -0.611, "band_gap_with_spin_orbit_eV": 0.0, "states_at_fermi_level_with_spin_orbit_per_eV_per_atom": 0.09, "dimensions_of_bonding": 2, "is_polar": false, "nearest_neighbours_Å": {"Cr–S": 2.26, "In–S": 2.54, "Bi–S": 2.66}, "neighbours": {"Bi": "7 S (3 at 2.66 to 2.67 and 4 at 3.11 to 3.22 Å)", "In1 and In2": "6 S at 2.54 to 2.74 Å [InS₆ octahedron, angles 82 to 99°]", "Cr": "4 S (1 at 2.26, 2 at 2.27 and 1 at 2.30 Å) [CrS₄, with angles of 99, 107, 115 and 116°]", "S1": "1 Cr at 2.26 Å and 2 In at 2.54 Å", "S2": "1 Cr at 2.30 Å and 3 In (2 at 2.63 and 1 at 2.74 Å)", "S3": "3 In (1 at 2.57 and 2 at 2.63 Å) and 2 Bi at 3.22 Å", "S4": "2 Cr at 2.27 Å (115° apart) and 1 In at 2.70 Å", "S5": "1 In at 2.60 Å and 2 Bi at 2.66 Å", "S6": "3 Bi (1 at 2.67 and 2 at 3.11 Å) and 2 In at 2.70 Å"}, "shortest_distances_of_other_pairs_Å": {"In–Cr": 3.47, "In–In": 3.71, "Bi–Bi": 3.83, "Cr–Cr": 3.83, "Bi–In": 3.87}, "lowest_mixture_of_other_formulas": [{"formula": "BiInS3", "space_group": "Pnma", "share_of_atoms": 0.5, "formation_energy_eV_per_atom": -0.623, "structure_is_by_analogy": true}, {"formula": "Cr2S3", "space_group": "R-3", "share_of_atoms": 0.25, "formation_energy_eV_per_atom": -1.059, "structure_is_from": "the Materials Project"}, {"formula": "In2S3", "space_group": "I4_1/amd", "share_of_atoms": 0.25, "formation_energy_eV_per_atom": -0.772, "structure_is_from": "the Materials Project"}], "energy_above_that_mixture_meV_per_atom": 128, "lower_form_from_a_second_start": {"space_group": "P2_1/m", "cell": {"a": 11.361, "b": 3.728, "c": 12.693, "beta": 117.36}, "sites": [["Bi", "2e", 0.2188, 0.25, 0.1138], ["In", "2e", 0.6027, 0.25, 0.1471], ["In", "2e", 0.9704, 0.25, 0.7467], ["Cr", "2e", 0.1537, 0.25, 0.6134], ["S", "2e", 0.0241, 0.25, 0.4016], ["S", "2e", 0.226, 0.25, 0.8198], ["S", "2e", 0.5721, 0.25, 0.9161], ["S", "2e", 0.7098, 0.25, 0.3776], ["S", "2e", 0.7314, 0.25, 0.7201], ["S", "2e", 0.9748, 0.25, 0.0953]]}}, "structure": {"cell": {"a": 11.129, "b": 3.828, "c": 12.235, "beta": 116.25}, "sites": [["Bi", "2e", 0.2022, 0.25, 0.11], ["In", "2e", 0.592, 0.25, 0.1431], ["In", "2e", 0.9671, 0.25, 0.7208], ["Cr", "2e", 0.2719, 0.25, 0.5935], ["S", "2e", 0.0718, 0.25, 0.4273], ["S", "2e", 0.2298, 0.25, 0.7616], ["S", "2e", 0.5887, 0.25, 0.9315], ["S", "2e", 0.6065, 0.25, 0.3695], ["S", "2e", 0.7347, 0.25, 0.723], ["S", "2e", 0.9605, 0.25, 0.1061]], "relaxed_in": "r²SCAN+rVV10", "before_relaxation": {"source": "a calculated one from the Open Quantum Materials Database", "space_group": "P2_1/m", "cell": {"a": 11.316, "b": 3.864, "c": 12.513, "beta": 116.67}, "sites": [["Bi", "2e", 0.2008, 0.25, 0.1095], ["In", "2e", 0.5917, 0.25, 0.1417], ["In", "2e", 0.9645, 0.25, 0.722], ["Cr", "2e", 0.2637, 0.25, 0.5956], ["S", "2e", 0.0733, 0.25, 0.4246], ["S", "2e", 0.23, 0.25, 0.7634], ["S", "2e", 0.588, 0.25, 0.9312], ["S", "2e", 0.6215, 0.25, 0.3738], ["S", "2e", 0.7343, 0.25, 0.7255], ["S", "2e", 0.9617, 0.25, 0.1057]]}}, "notes_on_the_results": {"notes": ["Through its 7 S, Bi shares faces with 2 Bi, edges with 2 Bi and 4 In, and corners with 6 In. Through its 6 S, In1 shares edges with 1 Bi, 4 In and 2 Cr, and corners with 4 Bi and 2 In (In–S–In 128°). Through its 6 S, In2 shares edges with 3 Bi and 2 In, and corners with 2 Bi, 2 In (In–S–In 128°) and 3 Cr. Through its 4 S, Cr shares edges with 2 In, and corners with 3 In and 2 Cr (Cr–S–Cr 115°).", "The strongest bonds, judged by their lengths, form layers, and the shortest contact between those is Bi–S at 3.11 Å. The longer bonds between the layers would make it count as three-dimensional if all were about 0.1 Å shorter, so calling it layered says little about how firmly the layers hold.", "Started from a learned potential's guess instead, DFT relaxes the crystal into another form, with space group P2_1/m and 23.88 Å³ per atom, which is 34 meV per atom lower, and which the energy above the hull doesn't count. That form is antiferromagnetic, with moments of up to 2.77 μB within atomic spheres.", "Neighbours in that form: Bi has 7 S (3 at 2.67, 2 at 3.16 and 2 at 3.18 Å) [1 more S at 3.77 Å]. In1 and In2 have 6 S at 2.57 to 2.79 Å [InS₆ octahedron, angles 82 to 106°]. Cr has 6 S (4 at 2.36 to 2.40 and 2 at 2.69 Å) [CrS₆ octahedron, uneven bonds, angles 82 to 102°]. S1 has 3 Cr (1 at 2.40 and 2 at 2.69 Å) and 2 In at 2.67 Å. S2 has 1 Cr at 2.36 Å and 3 In (2 at 2.59 and 1 at 2.61 Å). S3 has 3 In (2 at 2.57 and 1 at 2.79 Å) and 2 Bi at 3.18 Å. S4 has 2 Cr at 2.39 Å and 1 In at 2.60 Å. S5 has 1 In at 2.58 Å and 2 Bi at 2.67 Å. S6 has 2 In at 2.60 Å and 3 Bi (1 at 2.67 and 2 at 3.16 Å). The shortest In–Cr distance is 3.23 Å, Bi–Bi 3.73 Å, In–In 3.73 Å, Cr–Cr 3.73 Å and Bi–In 3.84 Å.", "In that form the strongest bonds, judged by their lengths, form layers, and the shortest contact between those is Bi–S at 3.16 Å. The longer bonds between the layers would make it count as three-dimensional if all were about 0.1 Å shorter, so calling it layered says little about how firmly the layers hold.", "The other values and the later notes are of the crystal, and not of that form.", "The formation energy is relative to rhombohedral Bi, fcc In, antiferromagnetic bcc Cr and orthorhombic S₈.", "The magnetic order is undecided, since the lowest states are too close to rank with confidence.", "Its electrons could fill whole bands, but these overlap the next by at least 0.91 eV."]}, "run_times": {"relaxation_and_ground_state": ["The learned potential PET-OMat, first guess at the structure, which DFT may not use (20 atoms): 13 s on 4 vCPUs (AMD EPYC).", "r²SCAN+rVV10 single point, 29 runs: from 7 s (20 atoms, 18 k-points, spin-polarised) to 66 s (80 atoms, 24 k-points, spin-polarised, light settings) on 16 vCPUs (AMD EPYC), summing to 8.3 min.", "r²SCAN+rVV10 single point, 3 runs (20 atoms, light settings): from 14 s (18 k-points) to 19 s (16 k-points, spin-polarised) on 4 vCPUs (AMD EPYC), summing to 50 s.", "r²SCAN+rVV10 relaxation, 8 runs (spin-polarised): from 21 s (20 atoms, 84 k-points, 2 steps) to 94 s (40 atoms, 96 k-points, 6 steps) on 16 vCPUs (AMD EPYC), summing to 6.2 min.", "r²SCAN+rVV10 single point with band energies (40 atoms, 96 k-points, bands at 111 k-points, spin-polarised): 2.4 min on 16 vCPUs (AMD EPYC).", "r²SCAN+rVV10 single point with density of states (40 atoms, 24 k-points, 192-point k-mesh for the density of states, spin-polarised): 72 s on 16 vCPUs (AMD EPYC).", "r²SCAN+rVV10+SOC single point with density of states (40 atoms, 24 k-points, 192-point k-mesh for the density of states): 3.8 min on 16 vCPUs (AMD EPYC).", "Together these used 5.9 vCPU-hours."]}}